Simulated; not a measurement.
{"formula": "Ba3Ir2H12", "space_group": "P-3m1", "property": "refractive index and optical absorption", "method": {"name": "r²SCAN with spin–orbit coupling, by independent particles, with the shift that would give HSE06's gap without the coupling, and without excitons, local fields or phonons", "program": "dft", "known_error": "In our tests it missed 15 measured gaps of compounds of Tl, Pb or Bi by 0.4 eV on average, mostly too low, and eight refractive indices were 4% too high."}, "notes": ["Each transition is smeared by 0.1 eV, which limits how well an onset is placed.", "If this gap lies between the filled and the empty d levels of Ir, excitations within that shell can absorb light far below it.", "The onsets share the error of HSE06's gap. In our tests on nine compounds of Pd, Pt or Ir without moments, none an oxide, fluoride or chloride, HSE06 missed the measured gap by 0.3 eV on average, either way.", "The remaining notes are on the crystal's structure and ground state.", "The gap in r²SCAN is typically 20 to 30% too narrow, by our tests.", "With spin–orbit coupling a gap in r²SCAN is usually too narrow, so it needn't be nearer the real one than the gap without."], "structure": {"cell": {"a": 5.48, "c": 8.887}, "sites": [["Ba", "1a", 0, 0, 0], ["Ba", "2d", "1/3", "2/3", 0.3592], ["Ir", "2d", "1/3", "2/3", 0.7596], ["H", "6i", 0.1867, 0.8133, 0.6528], ["H", "6i", 0.4733, 0.5267, 0.8716]], "relaxed_in": "r²SCAN", "starting_structure": "a calculated one from the Materials Project"}, "values": {"refractive_index_at_long_wavelengths": 1.99, "electronic_permittivity": 3.97, "refractive_index_at_589_nm": 2.04, "refractive_index_at_589_nm_by_polarisation": {"across c": 2.05, "along c": 2.03}, "birefringence_at_long_wavelengths": 0.016, "birefringence_at_589_nm": 0.017, "abbe_number": 26, "onset_of_direct_absorption_at_1_per_μm_eV": 4.26, "onset_above_band_gap_eV": 0.18, "onset_of_direct_absorption_at_10_per_μm_eV": 4.92, "direct_absorption_at_589_nm_per_μm": 0, "efficiency_of_an_ideal_solar_cell_0.5_μm_thick_by_direct_absorption_percent": 0.0}, "ground_state": {"method": "r²SCAN", "program": "dft", "energy_above_hull_meV_per_atom": 0, "magnetic_order": "none"}, "notes_on_the_results": {"notes": ["Every transition is moved up by 0.93 eV, which without the coupling would make the least direct gap 4.49 eV, as in HSE06. The coupling narrows r²SCAN's least direct gap by 0.30 eV, to 3.26 eV, which the shift makes 4.19 eV. It narrows r²SCAN's band gap by 0.33 eV, and the same change turns the 4.40 eV in HSE06 into 4.08 eV.", "The polarisations' onsets lie close together: their spread, from where one reaches 1 per μm to where all do, is 0.03 eV.", "Up to 11 eV, the mean ε₂, smoothed, has peaks of 4.4 at 6.6 eV and 4.9 at 8.3 eV.", "Without the coupling, by the same functional and shift, absorption would reach 1 per μm at 4.51 eV, which is 0.11 eV above its band gap of 4.40 eV; the index at 589 nm would be 2.05; the Abbe number would be 26.4; a film's efficiency would be 0.0%."]}, "run_times": {"this_property": ["r²SCAN single point (17 atoms, 75 k-points): 8 s on 4 vCPUs (AMD EPYC).", "HSE06 single point with band energies (17 atoms, 36 k-points, bands at 4 k-points): 15 s on 16 vCPUs (AMD EPYC).", "r²SCAN+SOC single point with band energies (17 atoms, 75 k-points, with a search for the band edges over many further k-points): 10 s on 16 vCPUs (AMD EPYC).", "r²SCAN+SOC single point with independent-particle optics (17 atoms, 144 k-points, 9,216-point k-mesh for the optics, 152 empty bands): 39 min on 32 vCPUs (AMD EPYC).", "r²SCAN single point with independent-particle optics (17 atoms, 144 k-points, 9,216-point k-mesh for the optics, 76 empty bands): 2.4 min on 16 vCPUs (AMD EPYC).", "r²SCAN single point with independent-particle optics (17 atoms, 100 k-points, 76 empty bands): 3.9 min on 4 vCPUs (AMD EPYC).", "Together these used 22 vCPU-hours."]}}